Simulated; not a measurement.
{"formula": "FeWN2", "space_group": "P6_3/mmc", "property": "magnetic moments under pressure", "method": {"name": "r²SCAN, from cells of slightly less and more volume with the shape and atoms relaxed, at 0 K", "program": "dft", "known_error": "In our tests of r²SCAN on three strongly magnetic metals, the net moment's fall with pressure was within 12% of the measured one in two of them, but three times too small in YFe₂, and in 29 crystals whose d ln m/d ln V was 1 or more, another meta-GGA found no magnetic order in half, and typically differed by a factor of two in the rest."}, "notes": ["The values leave out spin–orbit coupling.", "The remaining notes are on the crystal's structure and ground state.", "r²SCAN can give a metal moments that are too large, or that the real one lacks, and can choose the wrong order."], "caution": "Some of these results are doubtful; see the notes after them.", "structure": {"cell": {"a": 2.87, "c": 11.011}, "sites": [["Fe", "2a", 0, 0, 0], ["W", "2b", 0, 0, 0.25], ["N", "4f", "1/3", "2/3", 0.1316]], "relaxed_in": "r²SCAN", "starting_structure": "a calculated one from the Materials Project"}, "values": {"log_moment_slope_with_log_volume": 0.12, "hydrostatic_bulk_modulus_GPa": 295}, "ground_state": {"method": "r²SCAN", "program": "dft", "energy_above_hull_meV_per_atom": 0, "magnetic_order": "antiferromagnetic"}, "notes_on_the_results": {"notes": ["With 2% less and more volume (steps of 0.02 in ln V), and the shape and atoms relaxed, in the same magnetic order, the pressure changes by +6.17 and −5.65 GPa, which is a bulk modulus of 295 GPa. Each 1% of volume changes a by 0.32% and c by 0.36%.", "The integral of the spin density's size, which is 0.98 μB per atom, changes by −0.27% when squeezed and by +0.22% when stretched, so d ln m/d ln V is 0.12.", "Its elastic constants didn't settle whether the structure is mechanically stable, and these results are for it with its symmetry kept."]}, "run_times": {"this_property": ["r²SCAN relaxation in a fixed cell, 5 runs (8 atoms, 1,445 k-points, spin-polarised): from 23 s (1 step) to 43 s (3 steps) on 16 vCPUs (AMD EPYC), summing to 2.9 min."]}}